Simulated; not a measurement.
{"formula": "Rb2SbB3O8", "space_group": "P2_1/c", "property": "band gap", "method": {"name": "HSE06, without phonons or spin–orbit coupling, but for the values that name the coupling", "program": "dft", "known_error": "In our tests on crystals other than halides to which it gave 4 to 6 eV, HSE06 missed 14 measured band gaps by 0.4 eV on average, nearly always too narrow, and 28 edges of absorption by as much, either way."}, "notes": ["The change that spin–orbit coupling makes to the gap is from HSE06 made self-consistent with it.", "Coordinates of k are in the reciprocal axes of the conventional cell."], "structure": {"cell": {"a": 5.97, "b": 11.368, "c": 11.376, "beta": 103.67}, "sites": [["Rb", "4e", 0.2103, 0.0995, 0.416], ["Rb", "4e", 0.2504, 0.0977, 0.0175], ["Sb", "4e", 0.3695, 0.6902, 0.7193], ["B", "4e", 0.0989, 0.1666, 0.7073], ["B", "4e", 0.2423, 0.7405, 0.4468], ["B", "4e", 0.3332, 0.5237, 0.2046], ["O", "4e", 0.0155, 0.736, 0.9015], ["O", "4e", 0.0479, 0.6526, 0.7068], ["O", "4e", 0.1507, 0.0499, 0.6631], ["O", "4e", 0.2907, 0.641, 0.1806], ["O", "4e", 0.3094, 0.2276, 0.7701], ["O", "4e", 0.3078, 0.6614, 0.5416], ["O", "4e", 0.4159, 0.7153, 0.8979], ["O", "4e", 0.4506, 0.5175, 0.7403]], "relaxed_in": "r²SCAN", "starting_structure": "a measured one from the Crystallography Open Database"}, "values": {"band_gap_eV": 5.67, "gap_type": "indirect", "valence_top_at": "zone-boundary point k = (0.5, 0, 0)", "conduction_bottom_at": "Γ", "least_direct_gap_eV": 5.75, "least_direct_gap_at": "Γ", "band_gap_with_spin_orbit_eV": 5.68, "least_direct_gap_with_spin_orbit_eV": 5.76}, "ground_state": {"method": "r²SCAN", "program": "dft", "energy_above_hull_meV_per_atom": 0, "band_gap_eV": 4.51, "band_gap_with_spin_orbit_eV": 4.51, "magnetic_order": "none"}, "run_times": {"this_property": ["HSE06 single point with band energies (56 atoms, 8 k-points, bands at 4 k-points): 43 s on 32 vCPUs (AMD EPYC).", "HSE06 single point with band energies (56 atoms, 6 k-points, bands at 1 k-point): 27 s on 16 vCPUs (AMD EPYC).", "HSE06+SOC single point with band energies (56 atoms, 6 k-points, bands at 1 k-point): 2.0 min on 32 vCPUs (AMD EPYC).", "Together these used 95 vCPU-minutes."]}}